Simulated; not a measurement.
{"formula": "SrTaF7", "space_group": "P2_1/m", "property": "lattice thermal conductivity", "of": {"temperature_K": 600}, "method": {"name": "the phonons' Boltzmann equation with three-phonon, four-phonon and isotope scattering, and wave-like tunnelling between branches, on forces from r²SCAN", "program": "The DFT code, phono3py 4.13 and FourPhonon 1.3, with our own scripts for the force constants", "known_error": "In our tests near 300 K, some in PBEsol, crystals that were too anharmonic for this method or had imaginary modes came out at 0.3 to 4 times the measured value."}, "notes": ["The crystal is taken as perfectly ordered, and any mixing of its elements on one kind of site, as in a solid solution, would usually lower the conductivity, and greatly if their masses differ widely.", "An element's sites are numbered in the order in which the structure lists them.", "Wavevectors q are in the reciprocal axes of the conventional cell.", "The values leave out spin–orbit coupling.", "The remaining notes are on the crystal's structure and ground state.", "The gap of a halide in r²SCAN is typically 25 to 35% too narrow, by our tests."], "caution": "Some of these results are doubtful; see the notes after them.", "values": {"conductivity_W_per_m_K": null}, "structure": {"cell": {"a": 4.875, "b": 7.218, "c": 6.718, "beta": 94.29}, "sites": [["Sr", "2e", 0.031, 0.25, 0.3169], ["Ta", "2e", 0.4644, 0.25, 0.7817], ["F", "2e", 0.1671, 0.25, 0.9542], ["F", "2e", 0.5837, 0.25, 0.5053], ["F", "2e", 0.649, 0.25, 0.0514], ["F", "4f", 0.1923, 0.0758, 0.6412], ["F", "4f", 0.3239, 0.5264, 0.2155]], "relaxed_in": "r²SCAN", "starting_structure": "a calculated one from the Materials Project"}, "ground_state": {"method": "r²SCAN", "program": "dft", "energy_above_hull_meV_per_atom": 0, "magnetic_order": "none"}, "notes_on_the_results": {"notes": ["The conductivity isn't settled, since at 600 K the calculated widths of its phonons are on average 12.8% of their frequencies, and we trust this perturbation theory only up to 8%. Without four-phonon scattering, whose calculated rates are unsure once they are so high, the mean width would be 6.9%. The fitted force constants give no imaginary phonon.", "The solution itself came to 0.81 W/(m K), as a mean over directions. That and the figures below may be far off, and count as no values. In our tests, crystals that were too anharmonic mostly came out at 0.4 to 0.9 times their measured conductivities, but CuI at 4 times. The force constants were fitted to the forces in 78 randomly displaced supercells, with Born charges found by perturbation theory with r²SCAN.", "By direction, the solution came to 0.77 W/(m K) along a, 0.79 along b and 0.88 along c.", "The heat capacity is 3.00 MJ/(m³ K). In displacements as large as classical thermal motion's, the cubic forces are 22% of the harmonic ones. The strongest bonds set that figure, which says little of a loosely held atom. Over all the modes, most of which carry little heat, the phonons' widths are on average 12.8% of their frequencies, and would be 6.9% without four-phonon scattering. Four-phonon collisions make 32% of the scattering of those that carry the heat.", "Half of the heat is carried by phonons below 52 cm⁻¹, and nine tenths below 512, in a spectrum that reaches 662 and whose widest gap runs from 385 to 427. Half is carried by free paths of over 1.4 nm, in modes that hold 1.3% of the heat capacity. Half is carried by phonons that are faster than 2.0 km/s, and half by those that live longer than 0.71 ps. These medians follow whichever modes still carry the heat, so more scattering can raise them.", "By frequency, in steps of 100 cm⁻¹ from zero, the shares of the heat are 67, 10, 5, 5, 3 and 7%, with 4% above 600. By branch, counted from the lowest at each wavevector, the first 6 carry 20, 19, 15, 5, 3 and 2%, and the other 48 together 36%.", "These are the 8 modes with the largest shares of the heat on this mesh of 441 wavevectors, each with its number of equivalent wavevectors, its frequency, speed and lifetime, and their joint share: branch 3 at q = (0, 0, 1/7), ×2, 30 cm⁻¹, 4.1 km/s, 3.8 ps, 2.7%; branch 3 at q = (1/9, 0, 0), ×2, 29 cm⁻¹, 3.7 km/s, 3.9 ps, 2.5%; branch 1 at q = (1/9, 0, −1/7), ×2, 22 cm⁻¹, 2.4 km/s, 9.9 ps, 2.2%; branch 3 at q = (0, 1/7, 0), ×2, 28 cm⁻¹, 4.2 km/s, 3.1 ps, 2.0%; branch 2 at q = (1/9, 0, 0), ×2, 21 cm⁻¹, 3.0 km/s, 4.2 ps, 1.7%; branch 2 at q = (1/9, 1/7, 0), ×4, 26 cm⁻¹, 2.7 km/s, 3.0 ps, 1.6%; branch 2 at q = (0, 0, 1/7), ×2, 18 cm⁻¹, 2.8 km/s, 5.1 ps, 1.6%; branch 3 at q = (0, 1/7, 1/7), ×4, 41 cm⁻¹, 3.9 km/s, 1.5 ps, 1.5%. The modes nearest Γ also stand for the longer waves that the mesh misses, so their shares, and those of the lowest frequencies, depend on the mesh. The four-phonon rates are sampled at random, so the lifetime and share of a mode that is scattered mostly that way can be far off.", "It would be 26% higher without four-phonon scattering, the same with one isotope of each element, and the same by relaxation times. Tunnelling between modes gives 57% of it, or 0.47 W/(m K), which is left out of the shares of the heat above. Our own correction for the longest sound waves, which phono3py's mesh samples poorly, gives 5% of the conductivity. In grains of 100 nm, whose walls scatter every phonon, it is 0.80 W/(m K), or 99% as much. Of the heat in those grains, tunnelling aside, half is carried below 57 cm⁻¹ and nine tenths below 519, and the lowest three branches carry 52%. With the bulk crystal's tunnelling, the conductivity within such a grain is 0.75 W/(m K) along a, 0.78 along b and 0.86 along c. Tunnelling isn't calculated again for the mean values without four-phonon scattering, with one isotope of each element and in grains, but is held at 0.47 W/(m K).", "By the fitted force constants, the lowest optical mode at Γ is 42 cm⁻¹, with 79% of its kinetic energy on F (31% on F5 and 24% on F3) and 16% on Ta; and the lowest mode of the waves that double the cell, at q = (1/2, 1/2, 1/2), is 40 cm⁻¹, with 58% of its kinetic energy on F (21% on F5 and 15% on F3), 29% on Ta and 13% on Sr.", "At 600 K its phonons are strongly damped. Heat then also shifts their frequencies, which is left out, and can change the value by a third or more.", "A separate calculation of its harmonic spectrum, by frozen waves, found no imaginary mode at its own wavevectors."]}, "run_times": {"this_property": ["Drawing of randomly displaced supercells: 2 s on 4 vCPUs (AMD EPYC).", "r²SCAN single point, 76 runs: from 8 s (72 atoms, 4 k-points) to 23 s (90 atoms, 2×2×2 k-mesh) on 16 vCPUs (AMD EPYC), summing to 16 min.", "r²SCAN single point, 6 runs (54 atoms): from 11 s (4 k-points) to 16 s (6 k-points) on 4 vCPUs (AMD EPYC), summing to 84 s.", "r²SCAN DFPT permittivity and Born charges with their ground state (18 atoms, 40 k-points, further k-points of its own for the field's response): 9 s on 16 vCPUs (AMD EPYC).", "phono3py and FourPhonon, phonon Boltzmann transport with three-phonon scattering and randomly sampled four-phonon processes, after a fit of force constants to given forces (18 atoms, 441 three-phonon q-points): 7.0 min on 16 vCPUs (AMD EPYC).", "Together these used 6.3 vCPU-hours."]}}